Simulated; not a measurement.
{"formula": "Cu(O2)(SeO3)", "space_group": "P2_1/c", "property": "Bader charges", "method": {"name": "r²SCAN, with Bader's analysis of the density", "program": "our DFT code", "known_error": "In our tests on over 100 crystals, our DFT code's and VASP's mean charges of an element differed by 0.01 e in the median, and by about 0.3 e at most, in perchlorates, where our DFT code's match a calculation with all the electrons."}, "notes": ["Sites are numbered by element in the order of the structure's list, and are given only where an element's atoms differ by 0.05 e or more.", "A Bader charge is not an oxidation state: in a salt it's usually smaller, and in an alloy it also counts how the atoms share the space.", "Our own script averages the atoms' charges, and gives any maximum of the density on a bond between two like atoms of a non-metal or metalloid to those atoms.", "The remaining notes are on the crystal's structure and ground state.", "r²SCAN can choose the wrong magnetic order, or give one to a crystal that really has none."], "caution": "The crystal's structure or ground state is in some doubt; see the notes after the results.", "values": {"mean_charges_e": {"Cu": 1.24, "Se": 2.07, "O": -0.66}, "charges_of_unlike_sites_e": {"O1": -1.1, "O2": -1.09, "O3": -0.01, "O4": -0.04, "O5": -1.07}, "mean_basin_volumes_Å3": {"Cu": 10.7, "Se": 14.3, "O": 13.2}}, "structure": {"cell": {"a": 5.324, "b": 10.476, "c": 6.878, "beta": 108.53}, "sites": [["Cu", "4e", 0.0504, 0.1192, -0.1142], ["Se", "4e", 0.3661, 0.6562, 0.378], ["O", "4e", 0.1488, 0.7224, 0.8533], ["O", "4e", 0.2216, 0.5464, 0.5108], ["O", "4e", 0.2816, 0.0486, 0.563], ["O", "4e", 0.1626, 0.0555, 0.3825], ["O", "4e", 0.379, 0.2048, -0.0835]], "relaxed_in": "r²SCAN", "starting_structure": "a calculated one from the Alexandria database"}, "ground_state": {"method": "r²SCAN", "program": "our DFT code", "energy_above_hull_meV_per_atom": 81, "magnetic_order": "antiferromagnetic"}, "notes_on_the_results": {"notes": ["The remaining notes are on the crystal's structure and ground state.", "The crystal's relaxation moved far from the starting structure.", "Without a U, the gap in r²SCAN of a compound with moments on an open d shell can be several times too narrow."]}, "run_times": {"this_property": ["Our DFT code, r²SCAN single point with Bader charges (56 atoms, 60 k-points, spin-polarised): 2.7 min on 16 vCPUs (Intel Xeon)."]}}